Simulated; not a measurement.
{"material": "amorphous Hf₀.₆Be₀.₄O₁.₆ on 4H-SiC", "family": "amorphous insulators on GaN and silicon carbide", "design": {"channel": "4H-SiC", "host": "Hf", "guest": "Be", "share": 0.4, "nitrogen": 0}, "what": "one periodic stack of amorphous Hf₀.₆Be₀.₄O₁.₆ and 4H-SiC(0001), with two interfaces", "formula": "Be16Hf24C120H24O76Si120", "method": "Quenched from the melt with the learned potential PET-MAD, and partly relaxed in r²SCAN with the channel's inner planes held. The barriers use this stack's line-up, HSE06 edges for the channel, and dielectric-dependent PBE0 edges for the vibrating glass. The channel is two mirrored halves, whose backs are capped with hydrogen and face each other across a gap.", "check_against_measurements": {"summary": "Barriers for holes were compared with 18 photoemission values from three groups, mostly of simple oxides on GaN. A change of insulator within one group's values was 0.63 eV off, against 1.03 eV for predicting no change, but among the metal oxides alone it was hardly better than predicting no change. Barriers for electrons failed the same check (1.6 eV off, no better than no change), and oxynitrides, the interface's own dipole and the other properties are unchecked.", "properties": {"barrier for holes": {"bar": "missed, with an error in a change of 0.63 eV, where 0.5 was allowed and predicting no change gives 1.03", "least_change_taken_as_resolved": "0.65 eV"}}, "failed": {"barrier for electrons": "an error in a change of 1.63 eV, against a bar of 0.50 and 1.60 for predicting no change"}}, "known_limit": "Against 12 measured cases on GaN and SiC, ten of this method's conduction edges were within about 0.8 eV, as often high as low. MgO's was about 3 eV too low, and that of an oxide of Al and Ti 1.5 eV too high. So a change in the barrier for electrons between insulators was no better than predicting none.", "caveats": ["By our own rule, a cell is partly crystallised if its cations' strongest Bragg peak is over half a perfect crystal's. Glassy ones have 0.15 to 0.4 of it, and some lie between.", "The hybrid's gaps of these glasses can miss those of real films by about 2 eV either way. Silica's is 9.9 eV against a measured 8.9 (Afanas'ev and Stesmans, 2000), and MgO's barriers on GaN are 2.3 eV for holes and 0.1 for electrons, against a measured 1.2 and 2.8 (Supardan and colleagues, 2019)."], "against_photoemission": "This very pair wasn't compared. In the check's HfO₂ on 4H-SiC, the insulator's conduction edge over the channel's valence edge is 0.23 eV above one group's measured value, and the barrier for holes is 0.57 eV above one group's measured value. This design may miss by another amount.", "quench_ps": 13.8, "partly_crystallised": false, "strongest_bragg_peak_of_the_cations": 0.181, "barriers_ev": {"electrons": 1.283, "holes": 1.903}, "r2scan_gap_at_one_k_point_ev": 3.138, "largest_force_left_ev_angstrom": 0.045, "structure_from_learned_potential": {"lattice_angstrom": [[9.228, 5.328, 0.0], [-9.228, 5.328, 0.0], [0.0, 0.0, 43.125]], "sites_fractional": [["Si", 0.0041, 0.5015, 0.6345], ["Si", 0.1586, 0.8314, 0.6375], ["Si", 0.9969, 0.0009, 0.6338], ["Si", 0.1745, 0.335, 0.6366], ["Si", 0.3319, 0.6712, 0.6359], ["Si", 0.3329, 0.1667, 0.634], ["Si", 0.5051, 0.5073, 0.6347], ["Si", 0.6691, 0.8424, 0.6373], ["Si", 0.5012, 0.0049, 0.6347], ["Si", 0.6648, 0.3372, 0.6365], ["Si", 0.8357, 0.6678, 0.6363], ["Si", 0.836, 0.171, 0.6348], ["C", 0.1673, 0.6704, 0.6207], ["C", 0.3305, 0.9986, 0.6216], ["C", 0.1668, 0.1672, 0.6206], ["C", 0.3355, 0.5047, 0.6217], ["C", 0.5009, 0.8362, 0.6218], ["C", 0.4997, 0.3366, 0.6205], ["C", 0.6706, 0.674, 0.6223], ["C", 0.8316, 0.0029, 0.6202], ["C", 0.6684, 0.1721, 0.6213], ["C", 0.8339, 0.5004, 0.6216], ["C", 0.9974, 0.8344, 0.6207], ["C", 0.0058, 0.3344, 0.6213], ["Si", 0.1669, 0.6677, 0.5772], ["Si", 0.3322, 0.9991, 0.5774], ["Si", 0.1666, 0.167, 0.5768], ["Si", 0.3332, 0.5006, 0.5774], ["Si", 0.5002, 0.8336, 0.5774], ["Si", 0.5001, 0.3339, 0.5769], ["Si", 0.6677, 0.6685, 0.5776], ["Si", 0.8324, 0.9999, 0.5768], ["Si", 0.667, 0.168, 0.5772], ["Si", 0.8332, 0.4999, 0.5774], ["Si", 0.9995, 0.8331, 0.5771], ["Si", 0.0014, 0.3333, 0.5772], ["C", 0.1667, 0.5, 0.5626], ["C", 0.3333, 0.8333, 0.5626], ["C", 0.1667, 1.0, 0.5626], ["C", 0.3333, 0.3333, 0.5626], ["C", 0.5, 0.6667, 0.5626], ["C", 0.5, 0.1667, 0.5626], ["C", 0.6667, 0.5, 0.5626], ["C", 0.8333, 0.8333, 0.5626], ["C", 0.6667, 1.0, 0.5626], ["C", 0.8333, 0.3333, 0.5626], ["C", 0.0, 0.6667, 0.5626], ["C", 0.0, 0.1667, 0.5626], ["Si", 0.1667, 0.5, 0.5187], ["Si", 0.3333, 0.8333, 0.5187], ["Si", 0.1667, 1.0, 0.5187], ["Si", 0.3333, 0.3333, 0.5187], ["Si", 0.5, 0.6667, 0.5187], ["Si", 0.5, 0.1667, 0.5187], ["Si", 0.6667, 0.5, 0.5187], ["Si", 0.8333, 0.8333, 0.5187], ["Si", 0.6667, 1.0, 0.5187], ["Si", 0.8333, 0.3333, 0.5187], ["Si", 0.0, 0.6667, 0.5187], ["Si", 0.0, 0.1667, 0.5187], ["C", 0.1667, 0.6667, 0.5041], ["C", 0.3333, 0.0, 0.5041], ["C", 0.1667, 0.1667, 0.5041], ["C", 0.3333, 0.5, 0.5041], ["C", 0.5, 0.8333, 0.5041], ["C", 0.5, 0.3333, 0.5041], ["C", 0.6667, 0.6667, 0.5041], ["C", 0.8333, 0.0, 0.5041], ["C", 0.6667, 0.1667, 0.5041], ["C", 0.8333, 0.5, 0.5041], ["C", 0.0, 0.8333, 0.5041], ["C", 0.0, 0.3333, 0.5041], ["Si", 0.1667, 0.6667, 0.4603], ["Si", 0.3333, 0.0, 0.4603], ["Si", 0.1667, 0.1667, 0.4603], ["Si", 0.3333, 0.5, 0.4603], ["Si", 0.5, 0.8333, 0.4603], ["Si", 0.5, 0.3333, 0.4603], ["Si", 0.6667, 0.6667, 0.4603], ["Si", 0.8333, 0.0, 0.4603], ["Si", 0.6667, 0.1667, 0.4603], ["Si", 0.8333, 0.5, 0.4603], ["Si", 0.0, 0.8333, 0.4603], ["Si", 0.0, 0.3333, 0.4603], ["C", 1.0, 0.5, 0.4458], ["C", 0.1667, 0.8333, 0.4458], ["C", 0.0, 0.0, 0.4458], ["C", 0.1667, 0.3333, 0.4458], ["C", 0.3333, 0.6667, 0.4458], ["C", 0.3333, 0.1667, 0.4458], ["C", 0.5, 0.5, 0.4458], ["C", 0.6667, 0.8333, 0.4458], ["C", 0.5, 1.0, 0.4458], ["C", 0.6667, 0.3333, 0.4458], ["C", 0.8333, 0.6667, 0.4458], ["C", 0.8333, 0.1667, 0.4458], ["Si", 1.0, 0.5, 0.4019], ["Si", 0.1667, 0.8333, 0.4019], ["Si", 0.0, 0.0, 0.4019], ["Si", 0.1667, 0.3333, 0.4019], ["Si", 0.3333, 0.6667, 0.4019], ["Si", 0.3333, 0.1667, 0.4019], ["Si", 0.5, 0.5, 0.4019], ["Si", 0.6667, 0.8333, 0.4019], ["Si", 0.5, 1.0, 0.4019], ["Si", 0.6667, 0.3333, 0.4019], ["Si", 0.8333, 0.6667, 0.4019], ["Si", 0.8333, 0.1667, 0.4019], ["C", 0.1667, 0.6667, 0.3873], ["C", 0.3333, 0.0, 0.3873], ["C", 0.1667, 0.1667, 0.3873], ["C", 0.3333, 0.5, 0.3873], ["C", 0.5, 0.8333, 0.3873], ["C", 0.5, 0.3333, 0.3873], ["C", 0.6667, 0.6667, 0.3873], ["C", 0.8333, 0.0, 0.3873], ["C", 0.6667, 0.1667, 0.3873], ["C", 0.8333, 0.5, 0.3873], ["C", 0.0, 0.8333, 0.3873], ["C", 0.0, 0.3333, 0.3873], ["H", 0.1667, 0.6667, 0.3625], ["H", 0.3333, 0.0, 0.3625], ["H", 0.1667, 0.1667, 0.3625], ["H", 0.3333, 0.5, 0.3625], ["H", 0.5, 0.8333, 0.3625], ["H", 0.5, 0.3333, 0.3625], ["H", 0.6667, 0.6667, 0.3625], ["H", 0.8333, 0.0, 0.3625], ["H", 0.6667, 0.1667, 0.3625], ["H", 0.8333, 0.5, 0.3625], ["H", 0.0, 0.8333, 0.3625], ["H", 0.0, 0.3333, 0.3625], ["Si", 0.0005, 0.4972, 0.9996], ["Si", 0.1602, 0.8269, 0.9991], ["Si", 0.9996, 0.9966, 0.0007], ["Si", 0.1686, 0.3311, 0.9999], ["Si", 0.3363, 0.6658, 0.998], ["Si", 0.3339, 0.1638, 0.0001], ["Si", 0.5016, 0.5007, 0.001], ["Si", 0.6662, 0.8326, 0.0006], ["Si", 0.5022, 0.0047, 0.0003], ["Si", 0.6653, 0.3357, 0.0007], ["Si", 0.8309, 0.6619, 0.9999], ["Si", 0.8325, 0.1656, 0.0004], ["C", 0.1684, 0.664, 0.0134], ["C", 0.3308, 0.9958, 0.0139], ["C", 0.1676, 0.165, 0.0146], ["C", 0.3338, 0.4994, 0.0141], ["C", 0.5, 0.8348, 0.0139], ["C", 0.4982, 0.3328, 0.0152], ["C", 0.6677, 0.6673, 0.015], ["C", 0.8324, 0.999, 0.0143], ["C", 0.6684, 0.1698, 0.015], ["C", 0.8344, 0.4984, 0.0148], ["C", 0.9964, 0.829, 0.0148], ["C", 0.001, 0.3311, 0.014], ["Si", 0.1674, 0.6663, 0.0577], ["Si", 0.3326, 0.9989, 0.058], ["Si", 0.1672, 0.1666, 0.0584], ["Si", 0.3332, 0.5, 0.0582], ["Si", 0.4995, 0.8334, 0.0581], ["Si", 0.4994, 0.3332, 0.0587], ["Si", 0.6672, 0.6671, 0.0586], ["Si", 0.8329, 0.9997, 0.0584], ["Si", 0.6671, 0.1675, 0.0586], ["Si", 0.8337, 0.4998, 0.0584], ["Si", 0.9992, 0.8323, 0.0584], ["Si", 0.0001, 0.3331, 0.0582], ["C", 0.1667, 0.5, 0.0729], ["C", 0.3333, 0.8333, 0.0729], ["C", 0.1667, 1.0, 0.0729], ["C", 0.3333, 0.3333, 0.0729], ["C", 0.5, 0.6667, 0.0729], ["C", 0.5, 0.1667, 0.0729], ["C", 0.6667, 0.5, 0.0729], ["C", 0.8333, 0.8333, 0.0729], ["C", 0.6667, 1.0, 0.0729], ["C", 0.8333, 0.3333, 0.0729], ["C", 0.0, 0.6667, 0.0729], ["C", 0.0, 0.1667, 0.0729], ["Si", 0.1667, 0.5, 0.1168], ["Si", 0.3333, 0.8333, 0.1168], ["Si", 0.1667, 1.0, 0.1168], ["Si", 0.3333, 0.3333, 0.1168], ["Si", 0.5, 0.6667, 0.1168], ["Si", 0.5, 0.1667, 0.1168], ["Si", 0.6667, 0.5, 0.1168], ["Si", 0.8333, 0.8333, 0.1168], ["Si", 0.6667, 1.0, 0.1168], ["Si", 0.8333, 0.3333, 0.1168], ["Si", 0.0, 0.6667, 0.1168], ["Si", 0.0, 0.1667, 0.1168], ["C", 0.1667, 0.6667, 0.1314], ["C", 0.3333, 0.0, 0.1314], ["C", 0.1667, 0.1667, 0.1314], ["C", 0.3333, 0.5, 0.1314], ["C", 0.5, 0.8333, 0.1314], ["C", 0.5, 0.3333, 0.1314], ["C", 0.6667, 0.6667, 0.1314], ["C", 0.8333, 0.0, 0.1314], ["C", 0.6667, 0.1667, 0.1314], ["C", 0.8333, 0.5, 0.1314], ["C", 0.0, 0.8333, 0.1314], ["C", 0.0, 0.3333, 0.1314], ["Si", 0.1667, 0.6667, 0.1752], ["Si", 0.3333, 0.0, 0.1752], ["Si", 0.1667, 0.1667, 0.1752], ["Si", 0.3333, 0.5, 0.1752], ["Si", 0.5, 0.8333, 0.1752], ["Si", 0.5, 0.3333, 0.1752], ["Si", 0.6667, 0.6667, 0.1752], ["Si", 0.8333, 0.0, 0.1752], ["Si", 0.6667, 0.1667, 0.1752], ["Si", 0.8333, 0.5, 0.1752], ["Si", 0.0, 0.8333, 0.1752], ["Si", 0.0, 0.3333, 0.1752], ["C", 1.0, 0.5, 0.1896], ["C", 0.1667, 0.8333, 0.1896], ["C", 0.0, 0.0, 0.1896], ["C", 0.1667, 0.3333, 0.1896], ["C", 0.3333, 0.6667, 0.1896], ["C", 0.3333, 0.1667, 0.1896], ["C", 0.5, 0.5, 0.1896], ["C", 0.6667, 0.8333, 0.1896], ["C", 0.5, 1.0, 0.1896], ["C", 0.6667, 0.3333, 0.1896], ["C", 0.8333, 0.6667, 0.1896], ["C", 0.8333, 0.1667, 0.1896], ["Si", 1.0, 0.5, 0.2335], ["Si", 0.1667, 0.8333, 0.2335], ["Si", 0.0, 0.0, 0.2335], ["Si", 0.1667, 0.3333, 0.2335], ["Si", 0.3333, 0.6667, 0.2335], ["Si", 0.3333, 0.1667, 0.2335], ["Si", 0.5, 0.5, 0.2335], ["Si", 0.6667, 0.8333, 0.2335], ["Si", 0.5, 1.0, 0.2335], ["Si", 0.6667, 0.3333, 0.2335], ["Si", 0.8333, 0.6667, 0.2335], ["Si", 0.8333, 0.1667, 0.2335], ["C", 0.1667, 0.6667, 0.2482], ["C", 0.3333, 0.0, 0.2482], ["C", 0.1667, 0.1667, 0.2482], ["C", 0.3333, 0.5, 0.2482], ["C", 0.5, 0.8333, 0.2482], ["C", 0.5, 0.3333, 0.2482], ["C", 0.6667, 0.6667, 0.2482], ["C", 0.8333, 0.0, 0.2482], ["C", 0.6667, 0.1667, 0.2482], ["C", 0.8333, 0.5, 0.2482], ["C", 0.0, 0.8333, 0.2482], ["C", 0.0, 0.3333, 0.2482], ["H", 0.1667, 0.6667, 0.273], ["H", 0.3333, 0.0, 0.273], ["H", 0.1667, 0.1667, 0.273], ["H", 0.3333, 0.5, 0.273], ["H", 0.5, 0.8333, 0.273], ["H", 0.5, 0.3333, 0.273], ["H", 0.6667, 0.6667, 0.273], ["H", 0.8333, 0.0, 0.273], ["H", 0.6667, 0.1667, 0.273], ["H", 0.8333, 0.5, 0.273], ["H", 0.0, 0.8333, 0.273], ["H", 0.0, 0.3333, 0.273], ["O", 0.127, 0.7757, 0.7803], ["O", 0.0063, 0.6969, 0.8411], ["Hf", 0.7025, 0.2504, 0.7627], ["O", 0.368, 0.9987, 0.8029], ["Hf", 0.6564, 0.984, 0.9321], ["O", 0.4914, 0.1893, 0.7532], ["O", 0.1748, 0.4702, 0.9141], ["Be", 0.9928, 0.7332, 0.6973], ["O", 0.6457, 0.335, 0.6746], ["O", 0.9871, 0.3564, 0.7234], ["Hf", 0.9875, 0.6635, 0.9304], ["O", 0.2098, 0.3336, 0.6752], ["O", 0.1647, 0.7407, 0.9037], ["O", 0.175, 0.2863, 0.7423], ["Hf", 0.0363, 0.87, 0.8659], ["O", 0.3759, 0.5184, 0.7883], ["O", 0.8153, 0.6712, 0.797], ["O", 0.3092, 0.6642, 0.8585], ["O", 0.7123, 0.9068, 0.8928], ["Be", 0.3751, 0.3582, 0.6846], ["Be", 0.7317, 0.0094, 0.7768], ["O", 0.5324, 0.0111, 0.8514], ["O", 0.4283, 0.2228, 0.8653], ["O", 0.0153, 0.1733, 0.9122], ["Hf", 0.9458, 0.32, 0.8128], ["O", 0.6383, 0.0759, 0.7927], ["Be", 0.3403, 0.2961, 0.8808], ["O", 0.3208, 0.32, 0.9149], ["O", 0.4706, 0.3454, 0.8082], ["Hf", 0.4878, 0.8517, 0.7051], ["O", 0.1291, 0.8027, 0.9622], ["Hf", 0.5003, 0.1726, 0.7045], ["O", 0.2417, 0.3112, 0.8569], ["O", 0.82, 0.7894, 0.8464], ["Hf", 0.2943, 0.4919, 0.8314], ["O", 0.4108, 0.7909, 0.802], ["Be", 0.5619, 0.4596, 0.8336], ["O", 0.655, 0.5018, 0.9099], ["O", 0.0522, 0.6537, 0.7236], ["Hf", 0.7391, 0.0739, 0.8631], ["O", 0.509, 0.5043, 0.6732], ["O", 0.1907, 0.0113, 0.9012], ["O", 0.6507, 0.8265, 0.9617], ["Hf", 0.67, 0.675, 0.8841], ["O", 0.1273, 0.3044, 0.8096], ["Be", 0.0865, 0.187, 0.837], ["O", 0.8757, 0.1832, 0.772], ["O", 0.8607, 0.7216, 0.7287], ["Hf", 0.3737, 0.3496, 0.7635], ["O", 0.0072, 0.9981, 0.9635], ["Hf", 0.1534, 0.1262, 0.9324], ["Hf", 0.9651, 0.3197, 0.928], ["Be", 0.7841, 0.7914, 0.81], ["O", 0.8992, 0.7551, 0.9017], ["O", 0.1055, 0.048, 0.8375], ["O", 0.5048, 0.0137, 0.6728], ["Hf", 0.6744, 0.557, 0.7113], ["O", 0.3489, 0.6772, 0.7331], ["O", 0.128, 0.8161, 0.6742], ["Be", 0.8511, 0.2536, 0.7027], ["O", 0.6174, 0.9024, 0.7417], ["O", 0.711, 0.5002, 0.8503], ["Hf", 0.3862, 0.0186, 0.8879], ["O", 0.3346, 0.1764, 0.6726], ["O", 0.9293, 0.0886, 0.7202], ["O", 0.5223, 0.5226, 0.9628], ["O", 0.6989, 0.1912, 0.7188], ["O", 0.6405, 0.3407, 0.9627], ["Be", 0.5095, 0.6595, 0.9486], ["O", 0.8916, 0.4566, 0.9078], ["Be", 0.8452, 0.0194, 0.6881], ["O", 0.4201, 0.3233, 0.7171], ["Hf", 0.3168, 0.1358, 0.8239], ["O", 0.4611, 0.9014, 0.9107], ["O", 0.2467, 0.9191, 0.8518], ["O", 0.6776, 0.8715, 0.6762], ["O", 0.3314, 0.6792, 0.6746], ["O", 0.8271, 0.1606, 0.9617], ["Be", 0.4999, 0.9734, 0.8125], ["O", 0.8364, 0.6581, 0.6745], ["Be", 0.6519, 0.4955, 0.9472], ["O", 0.7952, 0.2899, 0.8498], ["Be", 0.8419, 0.6349, 0.8319], ["O", 0.0193, 0.4961, 0.6716], ["O", 0.5351, 0.1915, 0.9127], ["Hf", 0.1472, 0.5509, 0.7085], ["O", 0.5543, 0.5807, 0.7441], ["Hf", 0.702, 0.3578, 0.8852], ["O", 0.1551, 0.9926, 0.7271], ["O", 0.7299, 0.4465, 0.7396], ["Be", 0.9931, 0.2295, 0.7438], ["Be", 0.2613, 0.4074, 0.9307], ["O", 0.7639, 0.1727, 0.9048], ["O", 0.8432, 0.1644, 0.6728], ["Hf", 0.276, 0.9735, 0.759], ["Hf", 0.3145, 0.6792, 0.9039], ["O", 0.3445, 0.1591, 0.962], ["O", 0.2524, 0.139, 0.7797], ["O", 0.7061, 0.8587, 0.793], ["O", 0.5001, 0.6548, 0.912], ["Hf", 0.1281, 0.1373, 0.707], ["O", 0.5123, 0.5611, 0.8497], ["O", 0.3615, 0.661, 0.9602], ["O", 0.813, 0.6318, 0.9619], ["O", 0.5256, 0.0389, 0.9626], ["Hf", 0.9141, 0.6241, 0.7621], ["Hf", 0.211, 0.7476, 0.8216], ["O", 0.8634, 0.4255, 0.7858], ["O", 0.168, 0.3239, 0.9614], ["O", 0.1192, 0.5283, 0.8184], ["O", 0.9152, 0.1354, 0.8391], ["Hf", 0.5074, 0.7218, 0.7691], ["Be", 0.5089, 0.1859, 0.9488], ["O", 0.9954, 0.4893, 0.9614], ["O", 0.3919, 0.957, 0.7234], ["O", 0.9821, 0.0081, 0.6717]]}, "structure_after_r2scan": {"lattice_angstrom": [[9.228, 5.328, 0.0], [-9.228, 5.328, 0.0], [0.0, 0.0, 43.125]], "sites_fractional": [["Si", 0.0045, 0.5011, 0.6342], ["Si", 0.1629, 0.8318, 0.6358], ["Si", 0.9983, 0.0012, 0.634], ["Si", 0.1736, 0.3337, 0.6363], ["Si", 0.3319, 0.6693, 0.636], ["Si", 0.3328, 0.1658, 0.6334], ["Si", 0.5044, 0.5047, 0.6353], ["Si", 0.6691, 0.8413, 0.6374], ["Si", 0.5009, 0.0036, 0.6346], ["Si", 0.6639, 0.3348, 0.6364], ["Si", 0.8375, 0.6679, 0.637], ["Si", 0.8356, 0.1698, 0.6347], ["C", 0.1681, 0.6689, 0.6201], ["C", 0.3323, 0.9989, 0.6208], ["C", 0.1668, 0.1666, 0.6203], ["C", 0.3359, 0.5035, 0.6217], ["C", 0.5008, 0.8351, 0.6219], ["C", 0.5, 0.3359, 0.6203], ["C", 0.6709, 0.6723, 0.6231], ["C", 0.8324, 0.002, 0.6203], ["C", 0.6683, 0.1705, 0.6211], ["C", 0.8339, 0.5001, 0.6219], ["C", 0.9986, 0.8344, 0.6208], ["C", 0.005, 0.3337, 0.6212], ["Si", 0.1672, 0.6673, 0.577], ["Si", 0.3327, 0.9992, 0.577], ["Si", 0.1664, 0.1667, 0.5768], ["Si", 0.3333, 0.5004, 0.5775], ["Si", 0.5002, 0.8334, 0.5775], ["Si", 0.5001, 0.3338, 0.5769], ["Si", 0.6678, 0.6682, 0.5779], ["Si", 0.8325, 0.9998, 0.5769], ["Si", 0.667, 0.1677, 0.5772], ["Si", 0.8331, 0.4999, 0.5776], ["Si", 0.9994, 0.833, 0.5772], ["Si", 0.0014, 0.3331, 0.5772], ["C", 0.1667, 0.5, 0.5626], ["C", 0.3333, 0.8333, 0.5626], ["C", 0.1667, 1.0, 0.5626], ["C", 0.3333, 0.3333, 0.5626], ["C", 0.5, 0.6667, 0.5626], ["C", 0.5, 0.1667, 0.5626], ["C", 0.6667, 0.5, 0.5626], ["C", 0.8333, 0.8333, 0.5626], ["C", 0.6667, 1.0, 0.5626], ["C", 0.8333, 0.3333, 0.5626], ["C", 0.0, 0.6667, 0.5626], ["C", 0.0, 0.1667, 0.5626], ["Si", 0.1667, 0.5, 0.5187], ["Si", 0.3333, 0.8333, 0.5187], ["Si", 0.1667, 1.0, 0.5187], ["Si", 0.3333, 0.3333, 0.5187], ["Si", 0.5, 0.6667, 0.5187], ["Si", 0.5, 0.1667, 0.5187], ["Si", 0.6667, 0.5, 0.5187], ["Si", 0.8333, 0.8333, 0.5187], ["Si", 0.6667, 1.0, 0.5187], ["Si", 0.8333, 0.3333, 0.5187], ["Si", 0.0, 0.6667, 0.5187], ["Si", 0.0, 0.1667, 0.5187], ["C", 0.1667, 0.6667, 0.5041], ["C", 0.3333, 0.0, 0.5041], ["C", 0.1667, 0.1667, 0.5041], ["C", 0.3333, 0.5, 0.5041], ["C", 0.5, 0.8333, 0.5041], ["C", 0.5, 0.3333, 0.5041], ["C", 0.6667, 0.6667, 0.5041], ["C", 0.8333, 0.0, 0.5041], ["C", 0.6667, 0.1667, 0.5041], ["C", 0.8333, 0.5, 0.5041], ["C", 0.0, 0.8333, 0.5041], ["C", 0.0, 0.3333, 0.5041], ["Si", 0.1667, 0.6667, 0.4603], ["Si", 0.3333, 0.0, 0.4603], ["Si", 0.1667, 0.1667, 0.4603], ["Si", 0.3333, 0.5, 0.4603], ["Si", 0.5, 0.8333, 0.4603], ["Si", 0.5, 0.3333, 0.4603], ["Si", 0.6667, 0.6667, 0.4603], ["Si", 0.8333, 0.0, 0.4603], ["Si", 0.6667, 0.1667, 0.4603], ["Si", 0.8333, 0.5, 0.4603], ["Si", 0.0, 0.8333, 0.4603], ["Si", 0.0, 0.3333, 0.4603], ["C", 1.0, 0.5, 0.4458], ["C", 0.1667, 0.8333, 0.4458], ["C", 0.0, 0.0, 0.4458], ["C", 0.1667, 0.3333, 0.4458], ["C", 0.3333, 0.6667, 0.4458], ["C", 0.3333, 0.1667, 0.4458], ["C", 0.5, 0.5, 0.4458], ["C", 0.6667, 0.8333, 0.4458], ["C", 0.5, 1.0, 0.4458], ["C", 0.6667, 0.3333, 0.4458], ["C", 0.8333, 0.6667, 0.4458], ["C", 0.8333, 0.1667, 0.4458], ["Si", 1.0, 0.5, 0.4019], ["Si", 0.1667, 0.8333, 0.4019], ["Si", 0.0, 0.0, 0.4019], ["Si", 0.1667, 0.3333, 0.4019], ["Si", 0.3333, 0.6667, 0.4019], ["Si", 0.3333, 0.1667, 0.4019], ["Si", 0.5, 0.5, 0.4019], ["Si", 0.6667, 0.8333, 0.4019], ["Si", 0.5, 1.0, 0.4019], ["Si", 0.6667, 0.3333, 0.4019], ["Si", 0.8333, 0.6667, 0.4019], ["Si", 0.8333, 0.1667, 0.4019], ["C", 0.1667, 0.6667, 0.3873], ["C", 0.3333, 0.0, 0.3873], ["C", 0.1667, 0.1667, 0.3873], ["C", 0.3333, 0.5, 0.3873], ["C", 0.5, 0.8333, 0.3873], ["C", 0.5, 0.3333, 0.3873], ["C", 0.6667, 0.6667, 0.3873], ["C", 0.8333, 0.0, 0.3873], ["C", 0.6667, 0.1667, 0.3873], ["C", 0.8333, 0.5, 0.3873], ["C", 0.0, 0.8333, 0.3873], ["C", 0.0, 0.3333, 0.3873], ["H", 0.1667, 0.6667, 0.3625], ["H", 0.3333, 0.0, 0.3625], ["H", 0.1667, 0.1667, 0.3625], ["H", 0.3333, 0.5, 0.3625], ["H", 0.5, 0.8333, 0.3625], ["H", 0.5, 0.3333, 0.3625], ["H", 0.6667, 0.6667, 0.3625], ["H", 0.8333, 0.0, 0.3625], ["H", 0.6667, 0.1667, 0.3625], ["H", 0.8333, 0.5, 0.3625], ["H", 0.0, 0.8333, 0.3625], ["H", 0.0, 0.3333, 0.3625], ["Si", 0.999, 0.4965, 0.9995], ["Si", 0.1587, 0.8258, 0.9989], ["Si", 0.9984, 0.9958, 0.0006], ["Si", 0.1672, 0.3303, 0.9999], ["Si", 0.3346, 0.665, 0.9982], ["Si", 0.3324, 0.1628, 0.0001], ["Si", 0.5002, 0.4999, 0.001], ["Si", 0.6649, 0.8319, 0.0006], ["Si", 0.5007, 0.0034, 0.0003], ["Si", 0.6637, 0.3344, 0.0006], ["Si", 0.8297, 0.6612, 1.0], ["Si", 0.8313, 0.1647, 0.0004], ["C", 0.1671, 0.6633, 0.0134], ["C", 0.3294, 0.9947, 0.0138], ["C", 0.1664, 0.1644, 0.0145], ["C", 0.3324, 0.4984, 0.0141], ["C", 0.4987, 0.8339, 0.0139], ["C", 0.497, 0.3319, 0.0152], ["C", 0.6665, 0.6667, 0.015], ["C", 0.8315, 0.9982, 0.0142], ["C", 0.6672, 0.1688, 0.0149], ["C", 0.8332, 0.4975, 0.0147], ["C", 0.9956, 0.8287, 0.0147], ["C", 0.9999, 0.3305, 0.0138], ["Si", 0.1672, 0.6661, 0.0577], ["Si", 0.3322, 0.9985, 0.058], ["Si", 0.1671, 0.1665, 0.0583], ["Si", 0.3329, 0.4996, 0.0581], ["Si", 0.4992, 0.8334, 0.058], ["Si", 0.4991, 0.333, 0.0586], ["Si", 0.6671, 0.6671, 0.0586], ["Si", 0.8327, 0.9994, 0.0583], ["Si", 0.667, 0.1674, 0.0585], ["Si", 0.8334, 0.4995, 0.0583], ["Si", 0.9989, 0.8321, 0.0583], ["Si", 0.9999, 0.3329, 0.0581], ["C", 0.1667, 0.5, 0.0729], ["C", 0.3333, 0.8333, 0.0729], ["C", 0.1667, 1.0, 0.0729], ["C", 0.3333, 0.3333, 0.0729], ["C", 0.5, 0.6667, 0.0729], ["C", 0.5, 0.1667, 0.0729], ["C", 0.6667, 0.5, 0.0729], ["C", 0.8333, 0.8333, 0.0729], ["C", 0.6667, 1.0, 0.0729], ["C", 0.8333, 0.3333, 0.0729], ["C", 0.0, 0.6667, 0.0729], ["C", 0.0, 0.1667, 0.0729], ["Si", 0.1667, 0.5, 0.1168], ["Si", 0.3333, 0.8333, 0.1168], ["Si", 0.1667, 1.0, 0.1168], ["Si", 0.3333, 0.3333, 0.1168], ["Si", 0.5, 0.6667, 0.1168], ["Si", 0.5, 0.1667, 0.1168], ["Si", 0.6667, 0.5, 0.1168], ["Si", 0.8333, 0.8333, 0.1168], ["Si", 0.6667, 1.0, 0.1168], ["Si", 0.8333, 0.3333, 0.1168], ["Si", 0.0, 0.6667, 0.1168], ["Si", 0.0, 0.1667, 0.1168], ["C", 0.1667, 0.6667, 0.1314], ["C", 0.3333, 0.0, 0.1314], ["C", 0.1667, 0.1667, 0.1314], ["C", 0.3333, 0.5, 0.1314], ["C", 0.5, 0.8333, 0.1314], ["C", 0.5, 0.3333, 0.1314], ["C", 0.6667, 0.6667, 0.1314], ["C", 0.8333, 0.0, 0.1314], ["C", 0.6667, 0.1667, 0.1314], ["C", 0.8333, 0.5, 0.1314], ["C", 0.0, 0.8333, 0.1314], ["C", 0.0, 0.3333, 0.1314], ["Si", 0.1667, 0.6667, 0.1752], ["Si", 0.3333, 0.0, 0.1752], ["Si", 0.1667, 0.1667, 0.1752], ["Si", 0.3333, 0.5, 0.1752], ["Si", 0.5, 0.8333, 0.1752], ["Si", 0.5, 0.3333, 0.1752], ["Si", 0.6667, 0.6667, 0.1752], ["Si", 0.8333, 0.0, 0.1752], ["Si", 0.6667, 0.1667, 0.1752], ["Si", 0.8333, 0.5, 0.1752], ["Si", 0.0, 0.8333, 0.1752], ["Si", 0.0, 0.3333, 0.1752], ["C", 1.0, 0.5, 0.1896], ["C", 0.1667, 0.8333, 0.1896], ["C", 0.0, 0.0, 0.1896], ["C", 0.1667, 0.3333, 0.1896], ["C", 0.3333, 0.6667, 0.1896], ["C", 0.3333, 0.1667, 0.1896], ["C", 0.5, 0.5, 0.1896], ["C", 0.6667, 0.8333, 0.1896], ["C", 0.5, 1.0, 0.1896], ["C", 0.6667, 0.3333, 0.1896], ["C", 0.8333, 0.6667, 0.1896], ["C", 0.8333, 0.1667, 0.1896], ["Si", 1.0, 0.5, 0.2335], ["Si", 0.1667, 0.8333, 0.2335], ["Si", 0.0, 0.0, 0.2335], ["Si", 0.1667, 0.3333, 0.2335], ["Si", 0.3333, 0.6667, 0.2335], ["Si", 0.3333, 0.1667, 0.2335], ["Si", 0.5, 0.5, 0.2335], ["Si", 0.6667, 0.8333, 0.2335], ["Si", 0.5, 1.0, 0.2335], ["Si", 0.6667, 0.3333, 0.2335], ["Si", 0.8333, 0.6667, 0.2335], ["Si", 0.8333, 0.1667, 0.2335], ["C", 0.1667, 0.6667, 0.2482], ["C", 0.3333, 0.0, 0.2482], ["C", 0.1667, 0.1667, 0.2482], ["C", 0.3333, 0.5, 0.2482], ["C", 0.5, 0.8333, 0.2482], ["C", 0.5, 0.3333, 0.2482], ["C", 0.6667, 0.6667, 0.2482], ["C", 0.8333, 0.0, 0.2482], ["C", 0.6667, 0.1667, 0.2482], ["C", 0.8333, 0.5, 0.2482], ["C", 0.0, 0.8333, 0.2482], ["C", 0.0, 0.3333, 0.2482], ["H", 0.1667, 0.6667, 0.273], ["H", 0.3333, 0.0, 0.273], ["H", 0.1667, 0.1667, 0.273], ["H", 0.3333, 0.5, 0.273], ["H", 0.5, 0.8333, 0.273], ["H", 0.5, 0.3333, 0.273], ["H", 0.6667, 0.6667, 0.273], ["H", 0.8333, 0.0, 0.273], ["H", 0.6667, 0.1667, 0.273], ["H", 0.8333, 0.5, 0.273], ["H", 0.0, 0.8333, 0.273], ["H", 0.0, 0.3333, 0.273], ["O", 0.1209, 0.7719, 0.7803], ["O", 0.998, 0.6917, 0.8411], ["Hf", 0.6978, 0.2476, 0.7621], ["O", 0.3652, 0.0037, 0.8031], ["Hf", 0.6538, 0.9835, 0.9324], ["O", 0.4884, 0.1875, 0.7527], ["O", 0.1714, 0.4676, 0.9138], ["Be", 0.0074, 0.7254, 0.6926], ["O", 0.6421, 0.3285, 0.6743], ["O", 0.9781, 0.355, 0.7234], ["Hf", 0.9837, 0.6594, 0.9308], ["O", 0.2065, 0.331, 0.6748], ["O", 0.161, 0.7398, 0.9036], ["O", 0.1632, 0.2868, 0.7434], ["Hf", 0.0305, 0.8655, 0.866], ["O", 0.3645, 0.5198, 0.7893], ["O", 0.8047, 0.6642, 0.798], ["O", 0.3049, 0.6606, 0.8589], ["O", 0.7082, 0.9043, 0.8929], ["Be", 0.3687, 0.3529, 0.6847], ["Be", 0.726, 0.0059, 0.7771], ["O", 0.5256, 0.0071, 0.8513], ["O", 0.4275, 0.2204, 0.8648], ["O", 0.0114, 0.1714, 0.9123], ["Hf", 0.9381, 0.3166, 0.8129], ["O", 0.6327, 0.0729, 0.7927], ["Be", 0.3377, 0.2912, 0.8807], ["O", 0.3173, 0.3182, 0.9145], ["O", 0.4598, 0.347, 0.8083], ["Hf", 0.4825, 0.8494, 0.705], ["O", 0.1269, 0.8004, 0.962], ["Hf", 0.4938, 0.1687, 0.704], ["O", 0.2362, 0.2987, 0.8563], ["O", 0.8116, 0.7841, 0.8468], ["Hf", 0.2865, 0.4845, 0.8325], ["O", 0.4032, 0.7925, 0.8015], ["Be", 0.5542, 0.4559, 0.8342], ["O", 0.6523, 0.499, 0.9104], ["O", 0.0403, 0.6526, 0.7222], ["Hf", 0.7323, 0.0688, 0.863], ["O", 0.5059, 0.4981, 0.6739], ["O", 0.1864, 0.0113, 0.9005], ["O", 0.648, 0.8255, 0.9616], ["Hf", 0.6659, 0.6722, 0.8848], ["O", 0.12, 0.2992, 0.8099], ["Be", 0.0757, 0.1784, 0.8366], ["O", 0.869, 0.18, 0.7718], ["O", 0.8339, 0.721, 0.7344], ["Hf", 0.3609, 0.3506, 0.7639], ["O", 0.005, 0.9965, 0.9633], ["Hf", 0.1504, 0.1245, 0.9324], ["Hf", 0.9612, 0.3177, 0.9279], ["Be", 0.7755, 0.7862, 0.8106], ["O", 0.8949, 0.7519, 0.9019], ["O", 0.0938, 0.0389, 0.8367], ["O", 0.5003, 0.0103, 0.6726], ["Hf", 0.6734, 0.5635, 0.7129], ["O", 0.3405, 0.6759, 0.7334], ["O", 0.1418, 0.8172, 0.6728], ["Be", 0.8441, 0.2477, 0.7027], ["O", 0.6118, 0.8965, 0.7414], ["O", 0.7034, 0.4945, 0.8504], ["Hf", 0.3813, 0.0139, 0.8873], ["O", 0.3334, 0.1735, 0.6717], ["O", 0.9269, 0.0881, 0.7202], ["O", 0.5201, 0.5217, 0.9628], ["O", 0.6924, 0.1845, 0.7185], ["O", 0.6384, 0.3386, 0.9626], ["Be", 0.5055, 0.6578, 0.9489], ["O", 0.8883, 0.4534, 0.9074], ["Be", 0.847, 0.0192, 0.6881], ["O", 0.3886, 0.302, 0.7176], ["Hf", 0.3074, 0.1362, 0.8238], ["O", 0.4581, 0.8996, 0.9105], ["O", 0.2396, 0.9142, 0.8515], ["O", 0.6771, 0.8697, 0.6762], ["O", 0.3299, 0.6754, 0.6746], ["O", 0.8253, 0.1594, 0.9617], ["Be", 0.4926, 0.9732, 0.8124], ["O", 0.8467, 0.6634, 0.6757], ["Be", 0.6484, 0.493, 0.9475], ["O", 0.7887, 0.2849, 0.8499], ["Be", 0.8335, 0.6295, 0.8325], ["O", 0.0206, 0.4997, 0.6713], ["O", 0.5293, 0.1871, 0.9127], ["Hf", 0.1405, 0.5486, 0.7089], ["O", 0.5323, 0.5639, 0.7444], ["Hf", 0.6961, 0.3534, 0.8854], ["O", 0.149, 0.9871, 0.7272], ["O", 0.7255, 0.4445, 0.7384], ["Be", 0.9859, 0.2267, 0.7437], ["Be", 0.2572, 0.4043, 0.9305], ["O", 0.7594, 0.1696, 0.9046], ["O", 0.8416, 0.1625, 0.6727], ["Hf", 0.2725, 0.9725, 0.7592], ["Hf", 0.3108, 0.6776, 0.9043], ["O", 0.342, 0.1579, 0.9618], ["O", 0.2469, 0.137, 0.7793], ["O", 0.6981, 0.854, 0.7933], ["O", 0.4964, 0.653, 0.9123], ["Hf", 0.1293, 0.138, 0.708], ["O", 0.5041, 0.5551, 0.8509], ["O", 0.3585, 0.66, 0.9603], ["O", 0.811, 0.6307, 0.9619], ["O", 0.5223, 0.0361, 0.9625], ["Hf", 0.9054, 0.6236, 0.7627], ["Hf", 0.2026, 0.7414, 0.8219], ["O", 0.8589, 0.4237, 0.7855], ["O", 0.1661, 0.3223, 0.9612], ["O", 0.1118, 0.5227, 0.8195], ["O", 0.9071, 0.1299, 0.8388], ["Hf", 0.4981, 0.7192, 0.7695], ["Be", 0.5055, 0.1838, 0.9488], ["O", 0.9936, 0.4883, 0.9613], ["O", 0.3874, 0.9545, 0.7236], ["O", 0.9853, 0.0103, 0.6719]]}, "definitions": "The barrier for holes is the channel's valence edge less the insulator's, and that for electrons is the insulator's conduction edge less the channel's. By our own rule, the glass's valence edge passes over one filled level for every 20 anions, which in oxides usually puts it 0.2 to 0.7 eV under the highest, and with nitrogen can put it further. Its conduction edge passes over up to as many empty levels that are spread over fewer than ten atoms.", "run_times": ["r²SCAN and HSE06 on the channel's crystal (8 atoms): 8 s on 16 vCPUs (Intel Xeon).", "melt, quench and vibrations of the glass with PET-MAD, 6 runs (112 atoms): 1,056 to 1,323 s each on 4 vCPUs (Intel Xeon).", "r²SCAN relaxation of the glass in the DFT code, 6 runs (112 atoms): 329 to 565 s each on 16 vCPUs (Intel Xeon).", "levels of the glass in the DFT code, once with HSE06 and twice with dielectric-dependent PBE0, 6 runs (112 atoms): 555 to 1,049 s each on 16 vCPUs (Intel Xeon).", "melt and quench of the insulator on the channel with PET-MAD, 10 runs (284 atoms): 1,128 to 2,516 s each on 16 vCPUs (AMD EPYC).", "r²SCAN relaxation of the stack in the DFT code, 10 runs (380 atoms): 295 to 687 s each on 16 vCPUs (Intel Xeon)."]}